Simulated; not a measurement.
{"formula": "RbTaSiS5", "space_group": "P-1", "property": "refractive index and optical absorption", "method": {"name": "r²SCAN+rVV10 by independent particles, moved to HSE06's gap, without excitons, local fields, phonons or spin–orbit coupling", "program": "dft", "known_error": "In our tests on 54 crystals with direct gaps over 1.2 eV, it missed the refractive index measured below the gap by 3% on average, while Abbe numbers were about a quarter too high, and absorption near the edge was often only half the measured."}, "notes": ["The onsets share the error of HSE06's gap. In our tests on 150 semiconductors to which it gave 1 to 4 eV, HSE06 missed the measured gap by 0.3 eV on average, and was up to about 1 eV too narrow in ionic ones.", "The remaining notes are on the crystal's structure and ground state.", "The gap in r²SCAN+rVV10 is typically 20 to 30% too narrow, by our tests."], "structure": {"cell": {"a": 6.935, "b": 6.942, "c": 8.915, "alpha": 69.93, "beta": 78.57, "gamma": 74.9}, "sites": [["Rb", "2i", 0.0835, 0.3656, 0.3195], ["Ta", "2i", 0.26, 0.9733, 0.9949], ["Si", "2i", 0.4809, 0.6987, 0.3806], ["S", "2i", 0.0654, 0.7626, 0.9689], ["S", "2i", 0.2021, 0.8662, 0.2991], ["S", "2i", 0.2817, 0.1404, 0.6975], ["S", "2i", 0.4286, 0.2526, 0.0033], ["S", "2i", 0.4358, 0.6138, 0.6403]], "relaxed_in": "r²SCAN+rVV10", "starting_structure": "a guess, made by putting other elements into another crystal's structure, and relaxing or resizing it with learned potentials"}, "values": {"refractive_index_at_long_wavelengths": 2.62, "electronic_permittivity": 6.88, "refractive_index_at_589_nm": 2.67, "refractive_index_at_589_nm_by_polarisation": {"at 40° from a": 2.62, "at 20° from b": 2.63, "at 35° from c": 2.82}, "birefringence_at_long_wavelengths": 0.652, "birefringence_at_589_nm": 0.2, "abbe_number": null, "onset_of_direct_absorption_at_1_per_μm_eV": 1.58, "onset_above_band_gap_eV": 0.01, "onset_of_direct_absorption_at_10_per_μm_eV": 1.82, "direct_absorption_at_589_nm_per_μm": 14, "efficiency_of_an_ideal_solar_cell_0.5_μm_thick_by_direct_absorption_percent": 30.5}, "ground_state": {"method": "r²SCAN+rVV10", "program": "dft", "energy_above_hull_meV_per_atom": 0, "magnetic_order": "none"}, "notes_on_the_results": {"notes": ["Every transition is moved up by 0.46 eV, which makes the least direct gap 1.57 eV, as in HSE06. That is also its band gap.", "The transition across r²SCAN+rVV10's least direct gap, at Γ, is allowed: its Kane energy 2|p|²/m is 1.23 eV, as a mean over polarisations.", "Some polarisation reaches 1 per μm at 1.57 eV, and at 2.14 eV all of them do, a spread of 0.57 eV. The first polarisation lies at 16° from a and the last perpendicular to the ab plane, 84° apart.", "Up to 9 eV, the mean ε₂, smoothed by 0.1 eV, has peaks of 4.1 at 2.0 eV, 7.1 at 3.1 eV and 6.5 at 7.2 eV.", "Light of 589 nm lies above the direct gap, so the index there is the real part of a complex one, which we haven't tested and which can change fast with the wavelength. The mean index doesn't rise from 656 nm to 486, where it is 3.05 and 2.80, so it has no Abbe number.", "Sunlight (AM1.5G) offers 26.6 mA/cm² above the band gap of 1.57 eV, of which a film 500 nm thick on a mirror, with no reflection at its front, absorbs 26.1. With only the radiative loss of a perfect absorber with that gap, a film's efficiency would be 30.5%."]}, "run_times": {"this_property": ["HSE06 single point with band energies (16 atoms, 48 k-points, bands at 4 k-points): 14 s on 32 vCPUs (AMD EPYC).", "r²SCAN+rVV10 single point with independent-particle optics (16 atoms, 48 k-points, 137 bands, k·p interpolation between the k-points): 16 s on 16 vCPUs (AMD EPYC).", "r²SCAN+rVV10 single point with independent-particle optics (16 atoms, 48 k-points, 1 k-point for the optics, 34 empty bands): 60 s on 16 vCPUs (Intel Xeon).", "Together these used 28 vCPU-minutes."]}}